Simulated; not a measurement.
{"step": "Cu(P(CH3)3)(acac)* → Cu(acac)* + P(CH3)3*", "covered_by": "C2H5*, 10 in the cell, or 5.5 a nm²", "abbreviations": {"acac": "acetylacetonate, C5H7O2"}, "face": "θ-CuAl₂(001)", "about": "Part of a network of reactions for the thermal atomic layer deposition of CuAl2 on itself. The slab was cut from the crystal at rev-vdW-DF2's lattice (a = 6.044, c = 4.870 Å), and is 7.1 Å thick, with its lowest 55% of atoms held and Al outermost. In rev-vdW-DF2 it had the lowest surface energy of 29 endings of 9 low-index faces that aren't polar, each in its smallest cell, at chemical potentials midway between those of the film's equilibria with its two neighbouring solids. In rev-vdW-DF2's tests of this slab with Cl, CO and an adatom, a finer k-mesh than the energies' moved an energy of adsorption by up to 0.07 eV (5.8%), a wider cell (where the site was the same) by 0.02 eV (1.8%), and more held layers by 0.10 eV (8.0%), where the percentages are of those energies' mean size. The film is taken to be this form of the crystal, though it may grow in another, or be amorphous.", "method": "Plane-wave PAW DFT in our DFT code. rev-vdW-DF2 made the structures and vibrations, from starts that learned potentials proposed, and r²SCAN+rVV10, optB88-vdW and RPBE are single points on those structures. optB88-vdW is close kin to rev-vdW-DF2, so their agreement shows little. RPBE has no dispersion, so it binds large fragments too weakly, to the slab and to each other. A star marks what is adsorbed. Energies are electronic, with no zero-point energy unless they say so. PET-MAD ran with D3 dispersion. The slab is Al80Cu30, with its lowest 60 atoms held, in a cell of 1.83 nm² by 27.5 Å, with a dipole correction. Its k-mesh is 2×2 shifted for structures and 3×3 for energies, which are extrapolated from a Gaussian smearing of 0.2 eV. Each energy had a search for lower electronic states. rev-vdW-DF2's also tested for a magnet, and the other methods have spin only where it found one. In a bond or a structure the slab's atoms are marked (s) and the layer's (l), and z is from the slab's highest atom under the layer alone. Atoms count as bonded within 1.22 times the sum of their covalent radii plus 0.1 Å, and hollows of different stacking aren't told apart. Wavenumbers are with the slab held still, so by the reduced mass the stretch of a bond to one of its atoms is too low, by up to about half where that atom is much the lighter. The layer is held still too, so the stretch of a heavy atom's bond to one of its light atoms can be several times too low. The layer's copies are spectators, and whatever the equation names is added to them. Every structure has that same count, which stay whole on the slab but are arranged anew, and its energy is taken against the layer alone, as its own search arranged it, which needn't be the lowest way. What is added can squeeze the spectators into the rest of a small cell, which can cost more than on a wide face at this coverage. Only a metal atom that is added, bare or in a complex, may bond to spectators, and not if one of its ligands is their like. Any other bond to one counts as another species, and so as another step. Whether such a layer would form, or last at a process's temperature, isn't tested here. Each reactant and product is at its lowest found, in a cell of its own with the whole layer. But Cu(P(CH3)3)(acac)* was sought by landing the free molecule, so a lower form may lie behind a barrier. A path may pass through such a form, and the values still count from the given one.", "the_layer_alone_in_rev-vdW-DF2": {"copies_by_their_bonds": {"C to 1 Al": 10}, "it_rebuilds_the_face": "It moves atoms of the slab by up to about 1.0 Å."}, "search": "The learned potential PET-MAD began 18 scans and 40 guesses with the bonds half made, tried tops in 64 further arrangements of the spectators, and refined the lowest. A further search put DFT's top on the clean face among the spectators. DFT tried only the lowest few paths, and a lower one may exist. Moves between sites, of the spectators too, are taken to be faster than the step.", "known_errors": ["Against 15 barriers of small molecules on Ru, Rh, Ir and NiAl, derived from measurements (three are those of functionals that match molecular beams, one of them RPBE), the mean absolute error was 0.41 eV (46% of the mean size) in rev-vdW-DF2, 0.50 (55%) in r²SCAN+rVV10, 0.35 (39%) in optB88-vdW and 0.16 (18%) in RPBE. On average rev-vdW-DF2 put the 7 from the gas 0.56 eV (77%) too low, the 5 splittings on the surface 0.29 eV (31%) too low and the 3 recombinations 0.28 eV (22%) too high. In rev-vdW-DF2, 29 differences between them of over 0.2 eV (0.87 on average) were 58% off, and 86% had the right sign. So rev-vdW-DF2 missed our pass mark (0.2 eV and 25%, with differences under 50% off and 85% right in sign). RPBE met it. Trends between faces are barely tested. No measured case had a halogen, a precursor or a large ligand, or was on Mo or a silicide.", "In all 26 whole reactions that were checked against tabulated enthalpies (of metal halides, carbonyls and RuO₄), all four methods put the way from the gaseous precursor to the film too far uphill, by a mean 1.6 to 1.9 eV a molecule (47% to 57% of the mean size). Their spread doesn't show this error, and how it's shared among the steps is unknown.", "That check is of clean faces. Among spectators only two values were checked, water's binding among O on Ru and CO's barrier to burning among O on Rh (with 0.44 of a layer, against the measured 0.5), and the mean absolute error was 0.18 eV (20% of the mean size) in rev-vdW-DF2, 0.33 (37%) in r²SCAN+rVV10, 0.18 (21%) in optB88-vdW and 0.27 (30%) in RPBE. These are too few for a pass.", "A lower arrangement may exist. A fragment that is no step's reactant has seldom had such a start.", "Of 161 random states and tops on covered faces, a search twice as long from another seed found one lower by over 0.1 eV for 29 (18%), by 1.12 eV at most, and only a higher one for 25. It found one for 1 of the 2 that had none.", "In 14 random cases with no spin in the narrower cells, VASP's r²SCAN+rVV10 gave the saddles' heights over their two ends within 0.008 eV of this program's on average (1.0% of their mean size), and 0.04 eV at worst."], "outcome": "The top is a saddle that was converged on DFT's forces, with a negative curvature along its mode. DFT relaxations from its two sides gave the structures before and after it. Those could stop at 0.05 eV/Å, so either may be a shelf and no true minimum.", "top_above_the_reactants_eV": {"covered": {"r²SCAN+rVV10": 0.12, "optB88-vdW": 0.68, "RPBE": 3.12}, "clean": {"rev-vdW-DF2": 0.67, "r²SCAN+rVV10": 0.85, "optB88-vdW": 0.61, "RPBE": 0.79}}, "top_above_the_free_molecule_eV": {"covered": {"optB88-vdW": -0.43, "RPBE": 3.57, "signs": "differ, but only by RPBE's"}, "clean": {"rev-vdW-DF2": -3.05, "r²SCAN+rVV10": -3.12, "optB88-vdW": -3.38, "RPBE": -0.97}}, "rise_of_the_top_from_the_clean_face_eV": {"r²SCAN+rVV10": 2.43, "optB88-vdW": 2.95, "RPBE": 4.54, "signs": "agree"}, "rates": {"about": "By transition-state theory, at kT/h over the highest in free energy of the top and the two sides, with no tunnelling, diffusion or count of equivalent paths. Where two fragments meet, a constant is per site, and is to be multiplied by both coverages. The adsorbate's atoms vibrate harmonically on a rigid slab, with imaginary modes and those under 50 cm⁻¹ raised to that, which understates the entropy of what is loosely bound. They leave out the layer's own vibrations and the entropy of its arrangements. The products apart have no energy here, so no rise to them is counted.", "°C": [200, 300, 400], "forward": {"rev-vdW-DF2_zero_point_change_to_the_top_eV": 0.03, "rev-vdW-DF2_prefactor_over_the_top_at_300_°C_per_s": "1.9e+09", "log10_rate_constant_per_s": {"rev-vdW-DF2": [1.7, 3.0, 3.8], "r²SCAN+rVV10": [7.7, 7.9, 8.1], "optB88-vdW": [1.8, 3.0, 3.9], "RPBE": [-24.2, -18.4, -14.4], "range": [31.9, 26.3, 22.5], "range_without_RPBE": [6.0, 4.9, 4.3]}}, "from_the_gas": {"about": "Of an ideal gas that is trapped at every collision, and then either leaves or takes this step, on 15 sites a nm². It assumes a free way to where the path begins, which may be a ready hole in the layer, so the real chance may be orders of magnitude lower.", "collisions_per_site_and_s_at_10_Pa": [5200.0, 4700.0, 4400.0], "log10_chance_per_collision_if_the_way_in_is_free": {"rev-vdW-DF2": [-8.8, -8.8, -8.8], "r²SCAN+rVV10": [-2.6, -3.7, -4.4], "optB88-vdW": [-5.4, -6.0, -6.4], "RPBE": [-47.9, -41.1, -36.3], "range": [45.3, 37.4, 31.9], "range_without_RPBE": [6.2, 5.1, 4.4]}}}, "in_rev-vdW-DF2": {"apart": {"Cu(P(CH3)3)(acac)*": "it lies clear of the slab"}, "along_the_path": {"before": {"eV_against_the_top_on_the_structures_mesh": -0.37, "parting_Cu1–P20_Å": 2.26, "bonded": "Cu to 1 Al; O to 1 Al; C to 1 Al; O to 2 Al"}, "top": {"eV_against_the_top_on_the_structures_mesh": 0.0, "parting_Cu1–P20_Å": 3.08, "bonded": "Cu to 4 Al; O to 1 Al; C to 1 Al; O to 2 Al"}, "after": {"eV_against_the_top_on_the_structures_mesh": -0.14, "parting_Cu1–P20_Å": 4.56, "bonded": "Cu to 4 Al; O to 1 Al; C to 1 Al; O to 2 Al; Cu to a spectator's C"}}, "at_the_top": {"bonds_to_the_slab_Å": {"Cu1–Al(s)": [2.34, 2.58, 2.82, 2.99], "O7–Al(s)": [1.85], "C10–Al(s)": [2.09], "O15–Al(s)": [1.84, 1.88]}, "own_bonds_Å": {"C2–C6": 1.49, "Cu1–O7": 2.08, "C6–O7": 1.38, "C6–C8": 1.34, "C8–C10": 1.48, "C10–C11": 1.51, "C10–O15": 1.52, "C16–P20": 1.85, "P20–C21": 1.85, "P20–C25": 1.85}, "bader_charge_e": -2.81, "bader_charges_e": {"Cu1": -0.47, "C2": 0.03, "C6": 0.48, "O7": -1.32, "C8": -0.04, "C10": -0.2, "C11": 0.01, "O15": -1.42, "C16": -0.49, "P20": 1.39, "C21": -0.49, "C25": -0.48}, "work_function_eV": {"the_layer_alone": 4.19, "with_it": 3.4}, "wavenumbers_cm-1": "50i 65 73 76 99 108 111 122 141 153 155 174 182 187 198 208 228 242 258 277 280 285 293 298 313 370 449 499 545 574 599 633 679 682 691 732 775 793 818 820 885 924 929 934 942 1003 1010 1039 1070 1149 1179 1262 1264 1287 1305 1353 1356 1401 1402 1408 1409 1412 1416 1422 1428 1430 1440 1656 2916 2943 2947 2949 2951 2974 3006 3024 3033 3033 3037 3047 3057 3062 3065 3113", "to_the_nearest_spectators_Å": ["H12–H(l) 1.85", "Cu1–H(l) 1.92", "H23–H(l) 2.05"], "structure_Å": "Cu1 0.00 0.00 1.51; C2 -1.60 -1.63 4.11; H3 -1.27 -0.58 4.13; H4 -2.49 -1.72 4.76; H5 -0.80 -2.25 4.54; C6 -1.91 -2.10 2.73; O7 -0.97 -1.81 1.77; C8 -3.01 -2.84 2.48; H9 -3.71 -2.97 3.31; C10 -3.26 -3.72 1.33; C11 -3.57 -5.08 1.94; H12 -4.60 -5.11 2.30; H13 -3.47 -5.88 1.20; H14 -2.90 -5.30 2.78; O15 -1.98 -3.91 0.53; C16 1.96 -1.53 5.08; H17 2.54 -2.17 4.41; H18 2.55 -1.29 5.97; H19 1.06 -2.08 5.38; P20 1.45 0.03 4.22; C21 3.03 1.00 4.36; H22 3.43 0.93 5.38; H23 3.78 0.63 3.65; H24 2.83 2.06 4.13; C25 0.54 0.84 5.62; H26 0.24 1.86 5.34; H27 -0.36 0.27 5.87; H28 1.19 0.88 6.51; Al(s) 0.30 2.03 -0.06; Al(s) -2.32 0.79 0.11; Al(s) 1.35 -0.48 -0.34; Al(s) -1.20 -2.29 0.00; Al(s) -4.49 -3.11 -0.25; Al(s) -2.23 -5.15 -0.80; H(l) -5.78 -5.36 3.70; H(l) -1.27 0.97 2.57; H(l) 3.98 -0.70 2.10"}}, "notes": ["Cu(P(CH3)3)(acac)* is bound differently on the clean face (Cu to 3 Al; O to 1 Al; C to 1 Al; O to 2 Al), so the two faces' values are of unlike states.", "On the clean face, the Cu–P distance is already 3.07 Å in the minimum before the saddle, which is past what counts as a bond.", "In RPBE the reactant lies above the free molecule at this structure, so barriers and rates from that state mean little there."], "doubts": ["The barrier to getting through the layer from the gas has no estimate here, and may be what limits this step.", "Some of these results are doubtful; see the notes after them."], "notes_on_the_results": {"doubts": ["Cu(P(CH3)3)(acac)*, with the layer, moves an atom of the slab by about 1.0 Å, so it doesn't simply lie on the face as that was cut.", "In rev-vdW-DF2 2 of 5 starts of Cu(P(CH3)3)(acac)* didn't stay as they were. The lowest of those became Cu(P(CH3)3)* + acac*, 0.58 eV above the given state, which may be short-lived.", "On PET-MAD 32 of 112 starts of Cu(P(CH3)3)(acac)* broke up, so it may split where it reaches the slab, as most of those starts put it in a ready hole in the layer. Its state is only the lowest that stayed whole.", "The top, with the layer, moves an atom of the slab by about 1.04 Å, so it doesn't simply lie on the face as that was cut."]}, "run_times": ["a search for a fragment's layers with the learned potential PET-MAD (250 atoms): 13,438 s on 16 vCPUs (AMD EPYC).", "anneals by molecular dynamics, and relaxations with a learned potential, and not DFT (180 atoms): 145 s on one shared H100.", "relaxations with a learned potential, and not DFT (180 atoms): 3 s on one shared H100.", "rev-vdW-DF2 relaxation of a slab in our DFT code, 5 runs (180 atoms): 148 to 376 s each on 16 vCPUs (AMD EPYC).", "rev-vdW-DF2 single point on a slab in our DFT code, with a search for lower electronic states, 3 runs (180 atoms): 61 to 376 s each on 16 vCPUs (AMD EPYC).", "a search for a fragment's poses with the learned potential PET-MAD (138 atoms): 2,880 s on 16 vCPUs (AMD EPYC).", "a search for a step's saddles with the learned potential PET-MAD, 3 runs (138 to 208 atoms): 1,497 to 3,987 s each on 16 vCPUs (AMD EPYC).", "a search for a fragment's poses among spectators with the learned potential PET-MAD (208 atoms): 9,232 s on 16 vCPUs (Intel Xeon).", "rev-vdW-DF2 search for a saddle and its ends in our DFT code, with the learned potential PET-MAD choosing the steps, 2 runs (208 atoms): 1,193 to 4,200 s each on 16 vCPUs (AMD EPYC, Intel Xeon).", "r²SCAN+rVV10 single point on a slab in our DFT code, with a search for lower electronic states (180 atoms): 336 s on 16 vCPUs (AMD EPYC).", "optB88-vdW single point on a slab in our DFT code, with a search for lower electronic states (180 atoms): 128 s on 16 vCPUs (Intel Xeon).", "RPBE single point on a slab in our DFT code, with a search for lower electronic states (180 atoms): 129 s on 16 vCPUs (AMD EPYC).", "rev-vdW-DF2 single point on a slab in our DFT code, with a search for lower electronic states (208 atoms): 474 s on 32 vCPUs (Intel Xeon).", "r²SCAN+rVV10 single point on a slab in our DFT code, with a search for lower electronic states (208 atoms): 149 s on 32 vCPUs (AMD EPYC).", "optB88-vdW single point on a slab in our DFT code, with a search for lower electronic states (208 atoms): 132 s on 32 vCPUs (Intel Xeon).", "RPBE single point on a slab in our DFT code, with a search for lower electronic states (208 atoms): 69 s on 32 vCPUs (Intel Xeon).", "rev-vdW-DF2 force constants of an adsorbate by finite differences in our DFT code, 5 runs (208 atoms): 831 to 3,688 s each on 16 vCPUs (AMD EPYC, Intel Xeon)."]}